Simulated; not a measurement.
{"material": "amorphous Zr₈₃Hf₁₀Al₇ oxide", "nominal_atomic_percent": {"Al": 2.36, "Hf": 3.37, "O": 66.27, "Zr": 27.99}, "how_its_cells_were_made": "The learned potential PET-MAD-S 1.6 cooled 6 melts of about 99 atoms (starting temperature 3700 to 4300 K) at 82 to 280 K/ps, with its pressure corrected to DFT's, to 45% of their starting temperature, and then to 300 K in a few ps. VASP, in r²SCAN+rVV10 without spin, then relaxed each glass's atoms and volume at 0 K. Springs kept the hot anions from pairing. So fast a quench leaves more disorder than a real glass has, and the composition may really crystallise or unmix.", "cells": 6, "density": {"method": "The volume that VASP's r²SCAN+rVV10 gave after the learned potential's quench.", "known_error": "It was 4% from the measured density (root mean square) in 45 oxide glasses and dense films.", "g_per_cm3": 5.7}, "thermal_conductivity": {"method": "Calculated by the harmonic theory of Allen and Feldman, in r²SCAN+rVV10 without spin, by our plane-wave PAW DFT code. That relaxed each cell's atoms again at its volume, to 0.003 eV/Å, and found its force constants by perturbation theory, at 500 eV and Γ. They were interpolated to 4×4×4 wavevectors, with the long-ranged forces of the Born charges. A mode's diffusivity sums its couplings to the others by the heat flux, and we gave that sum's delta function a Gaussian's standard deviation of 1.1 to 1.2 meV, which is four spacings of the lower half of the modes. The modes have Bose–Einstein statistics, and the structure is frozen at every temperature. Anharmonicity, the long free paths of sound waves, any electrons' heat and a film's interfaces are left out.", "known_error": "It usually reads low, and it failed its check on films. For about 55 bulk oxide glasses at room temperature, it gave a median 0.8 of the measured value, and 0.65 to 1.1 for eight in ten. About a quarter of those were measured as diffusivities, which we multiplied by our own heat capacities. For 19 oxide and nitride films the median was 0.8 too, but that range was 0.5 to 1.6, and it predicted the changes between one laboratory's films no better than assuming none. In–Zn and In–Ga–Zn oxides read 0.45 to 0.75, and no oxide of Hf or Zr could be checked. Other temperatures are nearly unchecked, and the cold values can be much lower still, as Si₃N₄'s was at 100 K.", "numerical_tests": "In tests on three to fourteen oxide cells each, other k-points, a higher cutoff or HSE06 moved the value at 300 K by under 2%. Twice the atoms moved Al₂O₃'s by 2%, and SiO₂'s by −1 ± 8%. VASP's force constants, with our own sum, agreed within 3% in two cells.", "at_300_k_w_per_m_k": 1.02, "its_standard_error_over_the_cells": 0.03, "by_cell_at_300_k_w_per_m_k": {"1": 1.12, "2": 0.958, "3": 1.1, "4": 0.997, "5": 0.921, "6": 1.03}, "thermal_diffusivity_at_300_k_mm2_per_s": 0.408, "by_temperature_w_per_m_k": {"100 K": 0.479, "150 K": 0.689, "200 K": 0.84, "250 K": 0.946, "300 K": 1.02, "400 K": 1.11, "500 K": 1.16, "600 K": 1.19}}, "minimum_thermal_conductivity": {"method": "Cahill and Pohl's formula, for comparison, with the speeds of sound from Voigt's averages of VASP's r²SCAN+rVV10 elastic constants. For those a learned potential proposed how the ions follow a strain.", "known_error": "For about 75 oxides and nitrides, the value at 300 K was a median 1.0 times the measured one, and 0.7 to 1.6 for eight in ten. Such cells' Young's moduli average about a fifth under the measured ones, so the speeds are probably a tenth low.", "longitudinal_and_transverse_speeds_km_per_s": [5.94, 2.95], "at_300_k_w_per_m_k": 1.1, "at_high_temperature_w_per_m_k": 1.2}, "thermodynamics": {"method": "Our harmonic sums over the same r²SCAN+rVV10 modes of our DFT code, at constant volume.", "known_error": "They weren't checked against measurements. They leave out anharmonicity, expansion, the glass transition and the configurational entropy.", "heat_capacity_j_per_g_k": {"100 K": 0.166, "150 K": 0.264, "200 K": 0.341, "250 K": 0.397, "300 K": 0.438, "400 K": 0.49, "500 K": 0.52, "600 K": 0.537}, "vibrational_entropy_at_300_k_j_per_k_and_mole_of_atoms": 18.6, "zero_point_energy_mev_per_atom": 69.5}, "vibrations": {"method": "Our sums over the same harmonic r²SCAN+rVV10 modes and Allen–Feldman diffusivities of our DFT code, with the cells pooled. A participation ratio is 1 where all atoms share a mode's energy equally.", "known_error": "They weren't checked against measurements. In four cells of various glasses, VASP's wavenumbers agreed within about 5 cm⁻¹ (root mean square). So small a cell describes the lowest band poorly, and overstates a localised mode's participation ratio.", "columns": ["per cent of the modes", "their mean diffusivity in mm²/s", "per cent of the conductivity at 300 K", "their mean participation ratio at Γ", "per cent of the infrared intensity at Γ, by the Born charges of every cell"], "by_wavenumber_per_cm": {"0 to 50": [1.1, 1.177, 4.3, 0.21, 0.1], "50 to 100": [5.3, 0.649, 11.0, 0.25, 0.8], "100 to 150": [8.3, 0.517, 13.5, 0.3, 1.3], "150 to 200": [8.9, 0.479, 13.2, 0.37, 3.2], "200 to 250": [8.8, 0.427, 11.1, 0.41, 6.7], "250 to 300": [8.9, 0.382, 9.6, 0.44, 9.8], "300 to 350": [8.3, 0.344, 7.6, 0.44, 13.9], "350 to 400": [7.9, 0.33, 6.6, 0.43, 15.9], "400 to 450": [7.8, 0.347, 6.3, 0.39, 12.8], "450 to 500": [7.5, 0.323, 5.2, 0.38, 11.7], "500 to 550": [6.8, 0.287, 3.9, 0.34, 9.1], "550 to 600": [5.5, 0.268, 2.6, 0.32, 4.9], "600 to 650": [3.2, 0.265, 1.4, 0.28, 3.3], "650 to 700": [3.8, 0.281, 1.5, 0.28, 1.9], "700 to 750": [3.3, 0.268, 1.2, 0.25, 1.7], "750 to 800": [2.9, 0.222, 0.7, 0.16, 1.5], "800 to 850": [1.4, 0.146, 0.2, 0.1, 1.0], "850 to 900": [0.3, 0.067, 0.0, 0.03, 0.4]}}, "dielectric_response": {"method": "Perturbation theory in r²SCAN+rVV10 by our DFT code, on a shifted 2×2×2 mesh, with the ions' part from the harmonic modes at Γ. One soft mode can dominate that part in a cell, so these are medians over every cell.", "known_error": "These weren't themselves checked against measurements. In 356 oxide cells both constants were a median 2% above those of a method in VASP, whose static constant erred by about 25% against measured oxides. That one was 1.6 to 1.8 times too high for five of nine films with much La or Zr, and only 0.4 to 0.6 of the four highest measured constants, those of Nb₂O₅, SrTa₂O₆, LaLuO₃ and a bismuth borate.", "electronic_dielectric_constant": 4.51, "static_dielectric_constant": 21.3, "mean_born_charges_e": {"Al": 3.05, "Hf": 5.06, "O": -2.53, "Zr": 5.14}}, "notes_on_the_results": {"remarks": ["3 of the 6 melts showed Bragg peaks at first, and ended amorphous only when cooled again, faster."]}, "run_times": ["r²SCAN+rVV10 relaxation, perturbation theory with a field and Allen–Feldman sums in our DFT code, 6 runs (98 to 101 atoms): 527 to 632 s each on 16 vCPUs (AMD EPYC)."]}